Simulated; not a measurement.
{"formula": "BaEr2Se4", "space_group": "Pnma", "property": "large polarons", "method": {"name": "r²SCAN+rVV10, by Fröhlich's model and Feynman's solution of it, from the band masses, the Born charges and the vibrations at Γ, with the response to a field in r²SCAN", "program": "our DFT code", "known_error": "In our tests on six simple semiconductors and halides, the electrons' coupling lay within 20% of the value that follows from measurements in five (listed by Devreese, arXiv:cond-mat/0004497) and was half of it in CuCl (whose measured phonon we took from memory), and holes, edges of d or f bands and compounds of Pb, Bi or Po weren't tested; none of those tests used our PAW files with 4f in the core."}, "notes": ["Spin–orbit coupling is left out. Where an edge is made of the levels of Se, other than s levels, it can change that carrier's mass severalfold, and the other values change with the mass.", "With 4f held in the core, the band edges are those of the other electrons, and the real crystal may have a 4f level between them.", "Masses are in electron masses, at the polar phonons' energy from each band edge, and α is the Fröhlich coupling. The model leaves out short-range forces, which can trap a carrier whatever its α.", "The remaining notes are on the crystal's structure and ground state.", "Er is calculated as trivalent, with its 4f electrons held in the core, so their moment and levels are left out. Its PAW file is pslibrary's, regenerated with an added f projector that was set by agreement with VASP.", "The gap in r²SCAN+rVV10 is typically 20 to 30% too narrow, by our tests."], "structure": {"cell": {"a": 12.664, "b": 4.136, "c": 14.964}, "sites": [["Ba", "4c", 0.2403, 0.25, 0.1653], ["Er", "4c", 0.0633, 0.25, 0.3914], ["Er", "4c", 0.0796, 0.25, 0.9006], ["Se", "4c", 0.0855, 0.25, 0.5766], ["Se", "4c", 0.294, 0.25, 0.8398], ["Se", "4c", 0.3749, 0.25, 0.5252], ["Se", "4c", 0.4754, 0.25, 0.2832]], "relaxed_in": "r²SCAN+rVV10", "starting_structure": "a measured one from the Crystallography Open Database"}, "values": {"electron_frohlich_coupling": 1.49, "electron_polaron_binding_meV": 37, "electron_polaron_mass_m_e": 0.6, "hole_frohlich_coupling": 2.0, "hole_polaron_binding_meV": 51, "hole_polaron_mass_m_e": 1.2, "mean_longitudinal_polar_phonon_meV": 25}, "ground_state": {"method": "r²SCAN+rVV10", "program": "our DFT code", "energy_above_hull_meV_per_atom": 0, "magnetic_order_without_4f_moments": "none"}, "notes_on_the_results": {"notes": ["ε∞ is 6.23 and ε₀ is 14.3, and 1/ε∞ − 1/ε₀, as a mean over directions, is 0.0906. The longitudinal polar modes that screen most lie at about 26 meV.", "Electrons, at Γ: the conductivity mass is 0.44, and α uses ⟨√m⟩² = 0.49. Summed over the polar modes, α is 1.49, and with a mean phonon of 25 meV the length √(ħ/2mω) is 17.8 Å. The polaron is bound by 37.4 meV, and its mass is 0.60. With the band's anisotropy, the coupling is taken to add to the polaron's mass as α = 1.67 would in a round band. By direction and band, the masses run from about 0.25 to 0.96 or more, so one mass stands for them only roughly.", "Holes, at Γ: the conductivity mass is 0.66, and α uses ⟨√m⟩² = 0.88. Summed over the polar modes, α is 2.00, and with a mean phonon of 25 meV the length √(ħ/2mω) is 13.2 Å. The polaron is bound by 51.2 meV, and its mass is 1.2. With the band's anisotropy, the coupling is taken to add to the polaron's mass as α = 3.01 would in a round band. By direction and band, the masses run from about 0.24 to 3.1 or more, so one mass stands for them only roughly."]}, "run_times": {"this_property": ["Our DFT code, r²SCAN+rVV10 finite-difference Γ-point phonons with their ground state (28 atoms, 24 k-points): 14 min on 16 vCPUs (AMD EPYC).", "Our DFT code, r²SCAN DFPT permittivity and Born charges with their ground state (28 atoms, 24 k-points, 128-point k-mesh for the field's response in a reduced basis): 32 min on 16 vCPUs (Intel Xeon).", "Our DFT code, r²SCAN+rVV10 single point with band energies (28 atoms, 12 k-points, bands at 56 k-points): 46 s on 16 vCPUs (Intel Xeon).", "Together these used 12 vCPU-hours."]}}